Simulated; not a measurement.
{"formula": "Hg2AsCl", "space_group": "Pmma", "property": "electric field gradients and quadrupole couplings", "method": {"name": "r²SCAN+rVV10", "program": "dft", "known_error": "These runs use's own PAW data, which differ from the ground state's."}, "notes": ["The gradients are for atoms at rest. Vzz is the tensor's principal value of largest size. A coupling is the size of eQVzz/h, for the isotope's tabulated quadrupole moment Q (Stone, IAEA, INDC(NDS)-0833, 2021). A site's number counts its element's sites in the structure's order.", "Spin–orbit coupling is left out, which can move the gradients at and beside Hg. In our tests it moved some heavy elements' by next to nothing, and Bi's in Bi₂Se₃ by over half.", "The remaining notes are on the crystal's structure and ground state.", "Without spin–orbit coupling, a narrow gap in r²SCAN+rVV10 of a compound of Sb, Te, Hg or Tl can be too wide as well as too narrow."], "caution": "Some of these results are doubtful; see the notes after them.", "structure": {"cell": {"a": 7.08, "b": 4.727, "c": 6.628}, "sites": [["Hg", "2a", 0, 0, 0], ["Hg", "2f", 0.25, 0.5, 0.4056], ["As", "2e", 0.25, 0, 0.268], ["Cl", "2f", 0.25, 0.5, 0.8026]], "relaxed_in": "r²SCAN+rVV10", "starting_structure": "a calculated one from the Alexandria database"}, "values": {"sites": {"Hg1": {"Vzz_1e21_V_per_m2": -68.6, "asymmetry": 0.03, "Vzz_axis": "towards a neighbouring As", "isotope": "201Hg", "quadrupole_coupling_size_MHz": 642, "highest_NQR_line_MHz": 321}, "Hg2": {"Vzz_1e21_V_per_m2": 52.8, "asymmetry": 0.88, "Vzz_axis": "along a", "isotope": "201Hg", "quadrupole_coupling_size_MHz": 494, "highest_NQR_line_MHz": 277}, "As": {"Vzz_1e21_V_per_m2": 5.55, "asymmetry": 0.53, "isotope": "75As", "quadrupole_coupling_size_MHz": 41.7, "highest_NQR_line_MHz": 21.8}, "Cl": {"Vzz_1e21_V_per_m2": 8.05, "asymmetry": 0.19, "isotope": "35Cl", "quadrupole_coupling_size_MHz": 15.9, "highest_NQR_line_MHz": 8.0}}}, "ground_state": {"method": "r²SCAN+rVV10", "program": "dft", "energy_above_hull_meV_per_atom": 30, "magnetic_order": "none"}, "notes_on_the_results": {"notes": ["We haven't compared a gradient at Hg1 and Hg2 with measurement, so the known error doesn't cover it.", "Where the asymmetry is near 1, Vzz's sign and axis say little.", "The remaining notes are on the crystal's structure and ground state.", "The crystal's relaxation began in space group P2_1/m with 8 atoms in the primitive cell, and ended within 0.03 Å of the higher symmetry of space group Pmma."]}, "run_times": {"this_property": ["r²SCAN+rVV10 single point with electric field gradients (8 atoms, 200 k-points): 24 s on 4 vCPUs (Intel Xeon)."]}}